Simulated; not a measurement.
{"formula": "Li4CuTeO6", "space_group": "C2", "property": "effective masses", "method": {"name": "r²SCAN without spin–orbit coupling or phonons, as the bare bands' conductivity masses, averaged over each edge's carriers at 300 K", "program": "The DFT code and BoltzTraP2 26.3.1"}, "notes": ["A carrier's mass is the harmonic mean over directions.", "The distance to the next band is the least at one k-point, among the states within 0.1 eV of the edge.", "The moments are held in their order, which a real crystal may have lost at 300 K. Another order, even of nearly the same energy, can halve or double a heavy mass.", "Values are capped at 50 mₑ. A heavier mass is only rough, and the interpolation's noise can make it far too light.", "The remaining notes are on the crystal's structure and ground state.", "r²SCAN can choose the wrong magnetic order, or give one to a crystal that really has none."], "caution": "Some of these results are doubtful; see the notes after them.", "structure": {"cell": {"a": 5.368, "b": 8.675, "c": 5.254, "beta": 114.04}, "sites": [["Li", "2a", 0, 0, 0], ["Li", "2a", 0, 0.322, 0], ["Li", "2a", 0, 0.6504, 0], ["Li", "2b", 0, 0.4848, 0.5], ["Cu", "2b", 0, 0.1541, 0.5], ["Te", "2b", 0, 0.8161, 0.5], ["O", "4c", 0.2207, 0.9805, 0.7371], ["O", "4c", 0.2254, 0.6663, 0.7548], ["O", "4c", 0.2316, 0.8163, 0.295]], "relaxed_in": "r²SCAN", "starting_structure": "a calculated one from the Open Quantum Materials Database"}, "values": {"electron_mass_mₑ": 16, "electron_masses_by_direction_mₑ": {"along b": 7.8, "at 4° from a": 20, "at 4° from the normal to the ab plane": "over 50"}, "electron_density_of_states_mass_mₑ": 16, "effective_density_of_conduction_states_at_300_K_per_cm3": 1.6e+21, "distance_to_the_next_conduction_band_of_its_spin_eV": 1.63, "hole_mass_mₑ": 22, "hole_masses_by_direction_mₑ": {"along a": 9.2, "along b": 37, "normal to the ab plane": "over 50"}, "hole_density_of_states_mass_mₑ": 14, "effective_density_of_valence_states_at_300_K_per_cm3": 1.4e+21, "distance_to_the_next_valence_band_of_its_spin_eV": 0.35}, "ground_state": {"method": "r²SCAN", "program": "dft", "energy_above_hull_meV_per_atom": 9, "magnetic_order": "antiferromagnetic"}, "notes_on_the_results": {"notes": ["Electrons: 7.77 mₑ along b, 19.9 at 4° from a and 240 at 4° from the normal to the ab plane, with a harmonic mean of 16.4. Their density-of-states mass, with all bands and valleys, is 16.1 mₑ. At the edge's own wavevector, the next band of its spin lies 2.51 eV higher. Among the states within 0.1 eV of the edge, that vertical distance falls to about 1.63 eV.", "Holes: 9.20 mₑ along a, 37.0 along b and 290 normal to the ab plane, with a harmonic mean of 21.6. Their density-of-states mass, with all bands and valleys, is 14.4 mₑ. At the edge's own wavevector, the next band of its spin lies 0.40 eV lower. Among the states within 0.1 eV of the edge, that vertical distance falls to about 0.35 eV.", "The gap of these bands, 1.35 eV, is well under HSE06's, 3.97, but HSE06 can overstate the gaps of such compounds, so either may be the nearer.", "The magnetic cell is twice as large as the crystal's primitive cell. That folds the bands, so the next band can be the same one, brought from another wavevector.", "The remaining notes are on the crystal's structure and ground state.", "Without a U, the gap in r²SCAN of a compound with moments on an open d shell can be several times too narrow."], "on_the_method": {"known_error": "We have no test on magnets or on bands as narrow as its electrons' and holes', whose masses depend strongly on the functional, and whose real carriers often hop as small polarons."}}, "run_times": {"this_property": ["r²SCAN single point with band energies, 5 runs (24 atoms, 196 k-points, spin-polarised): from 14 s (bands at 1 k-point) to 2.8 min (bands at 320 k-points) on 16 vCPUs, summing to 5.3 min.", "BoltzTraP2, band interpolation and Boltzmann transport (24 atoms, 6 bands, 273 irreducible k-points): 5 s on 4 vCPUs (AMD EPYC).", "Together these used 85 vCPU-minutes."]}}